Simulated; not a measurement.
{"formula": "Ni2Ru4Pt3", "space_group": "C2/m", "property": "plasma frequency and Fermi velocity", "method": {"name": "r²SCAN", "program": "The DFT code and BoltzTraP2 26.3.1", "known_error": "In our tests on 28 metals, its plasma frequencies missed the measured ones by 13% in the median and were mostly too high, most of all in the magnets Fe and FeSn, at 1.7 and 2.6 times the measured."}, "notes": ["BoltzTraP2 interpolated the bands from 3630 irreducible k-points. The sums over the Fermi surface are at 300 K, without spin–orbit coupling. The plasma frequency is Drude's, unscreened. All electrons are taken to have one mean free path λ, which isn't calculated. Correlations that make electrons heavier are left out."], "values": {"plasma_frequency_eV": 4.01, "rms_fermi_velocity_1e5_m_per_s": 3.16, "resistivity_times_mean_free_path_1e-16_ohm_m2": 10.7, "lowest_plasma_frequency_eV": 3.02, "highest_plasma_frequency_eV": 4.61, "resistivity_times_mean_free_path_along_best_axis_1e-16_ohm_m2": 8.74, "resistivity_times_mean_free_path_along_worst_axis_1e-16_ohm_m2": 16.8}, "structure": {"cell": {"a": 11.223, "b": 3.761, "c": 6.027, "beta": 107.33}, "sites": [["Ni", "4i", 0.2242, 0, 0.336], ["Ru", "4i", 0.1216, 0, 0.6772], ["Ru", "4i", 0.3269, 0, 0.0087], ["Pt", "2a", 0, 0, 0], ["Pt", "4i", 0.4392, 0, 0.6625]], "relaxed_in": "r²SCAN", "starting_structure": "a calculated one from the Alexandria database"}, "ground_state": {"method": "r²SCAN", "program": "dft", "energy_above_hull_meV_per_atom": 97, "magnetic_order": "none"}, "notes_on_the_results": {"notes": ["The plasma frequency is 4.61 eV at 8° from [10−1], 4.24 along b and 3.02 at 27° from [101], with a root mean square of 4.01. On their own k-mesh, these sums have 0.83 states per eV and atom at the Fermi level.", "The resistivity times λ is 8.74 × 10⁻¹⁶ Ω m² at 8° from [10−1], 9.28 along b and 16.8 at 27° from [101], with a harmonic mean of 10.7."]}, "run_times": {"this_property": ["r²SCAN single point with band energies, 11 runs (9 atoms, 392 k-points): from 12 s (bands at 657 k-points) to 35 s (bands at 908 k-points) on 16 vCPUs, summing to 4.2 min.", "BoltzTraP2, band interpolation and Boltzmann transport, 3 runs (9 atoms, 9 bands): from 5 s (468 irreducible k-points) to 14 s (1,313 irreducible k-points) on 4 vCPUs (AMD EPYC), summing to 25 s.", "BoltzTraP2, band interpolation and Boltzmann transport (9 atoms, 9 bands, 3,630 irreducible k-points): 32 s on 32 vCPUs (Intel Xeon).", "Together these used 86 vCPU-minutes."]}}